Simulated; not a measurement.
{"formula": "C15H9BrN2O", "space_group": "P-1", "property": "Bader charges", "method": {"name": "r²SCAN+rVV10, with Bader's analysis of the density", "program": "our DFT code", "known_error": "In our tests on over 100 crystals, our DFT code's and VASP's mean charges of an element differed by 0.01 e in the median, and by about 0.3 e at most, in perchlorates, where our DFT code's match a calculation with all the electrons."}, "notes": ["Sites are numbered by element in the order of the structure's list, and are given only where an element's atoms differ by 0.05 e or more.", "A Bader charge is not an oxidation state: in a salt it's usually smaller, and in an alloy it also counts how the atoms share the space.", "Our own script averages the atoms' charges, and gives any maximum of the density on a bond between two like atoms of a non-metal or metalloid to those atoms.", "The remaining notes are on the crystal's structure and ground state.", "In a crystal of molecules, the gap in r²SCAN+rVV10 was typically 35 to 45% narrower than by G₀W₀ in our tests."], "values": {"mean_charges_e": {"C": 0.19, "H": 0.1, "O": -1.18, "N": -1.27, "Br": -0.07}, "charges_of_unlike_sites_e": {"C1": 0.01, "C2": 0.01, "C3": -0.05, "C4": -0.01, "C5": 0.56, "C6": -0.03, "C7": -0.05, "C8": 0.08, "C9": -0.13, "C10": 0.59, "C11": 1.0, "C12": -0.03, "C13": 0.01, "C14": 0.94, "C15": 0.01, "H1": 0.11, "H2": 0.09, "H3": 0.11, "H4": 0.08, "H5": 0.09, "H6": 0.08, "H7": 0.08, "H8": 0.16, "H9": 0.08}, "mean_basin_volumes_Å3": {"C": 10.1, "H": 6.1, "O": 18.9, "N": 19.7, "Br": 34.3}}, "structure": {"cell": {"a": 6.022, "b": 8.205, "c": 12.515, "alpha": 87.7, "beta": 79.16, "gamma": 86.48}, "sites": [["C", "2i", 0.0169, 0.0672, 0.3002], ["C", "2i", 0.0287, 0.9323, 0.1297], ["C", "2i", 0.0541, 0.2263, 0.4621], ["C", "2i", 0.0853, 0.4712, 0.1853], ["C", "2i", 0.1037, 0.3917, 0.6216], ["C", "2i", 0.1323, 0.0192, 0.1973], ["C", "2i", 0.1376, 0.1575, 0.3659], ["C", "2i", 0.1432, 0.5496, 0.7722], ["C", "2i", 0.1945, 0.1065, 0.8343], ["C", "2i", 0.2055, 0.5603, 0.2446], ["C", "2i", 0.207, 0.3083, 0.5178], ["C", "2i", 0.208, 0.9763, 0.6652], ["C", "2i", 0.241, 0.4805, 0.6734], ["C", "2i", 0.2723, 0.6389, 0.8321], ["C", "2i", 0.3133, 0.0641, 0.7316], ["H", "2i", 0.1226, 0.7748, 0.4993], ["H", "2i", 0.1198, 0.8959, 0.0504], ["H", "2i", 0.1666, 0.4188, 0.1088], ["H", "2i", 0.3053, 0.0532, 0.1694], ["H", "2i", 0.3015, 0.9409, 0.586], ["H", "2i", 0.3162, 0.1714, 0.3328], ["H", "2i", 0.3823, 0.58, 0.2134], ["H", "2i", 0.4161, 0.4942, 0.6357], ["H", "2i", 0.4853, 0.1005, 0.7042], ["O", "2i", 0.4126, 0.3089, 0.4854], ["N", "2i", 0.1155, 0.6279, 0.339], ["N", "2i", 0.3756, 0.7079, 0.8831], ["Br", "2i", 0.3451, 0.2111, 0.9303]], "relaxed_in": "r²SCAN+rVV10", "starting_structure": "a measured one from the Crystallography Open Database"}, "ground_state": {"method": "r²SCAN+rVV10", "program": "our DFT code", "energy_above_hull_meV_per_atom": 331, "magnetic_order": "none"}, "run_times": {"this_property": ["Our DFT code, r²SCAN+rVV10 single point with Bader charges (56 atoms, 72 k-points): 35 s on 16 vCPUs (AMD EPYC)."]}}